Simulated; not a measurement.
{"formula": "Ca2VO3(AsO4)", "space_group": "Cm", "property": "band gap under pressure", "method": {"name": "r²SCAN, from cells of slightly less and more volume with the shape and atoms relaxed, at 0 K", "program": "dft", "known_error": "In our tests of r²SCAN on nine mostly stiff crystals without moments, the gap's dE/d ln V was on average 1.0 eV from the measured one and its dE/dP 7 meV per GPa, though a soft crystal's error per GPa can be many times that."}, "notes": ["The remaining notes are on the crystal's structure and ground state.", "In our tests on thirteen oxides of pentavalent V, the gap in r²SCAN was from 13% narrower than the measured one to 30% wider, and more often wider."], "structure": {"cell": {"a": 7.16, "b": 9.282, "c": 4.926, "beta": 101.98}, "sites": [["Ca", "4b", 0, 0.1941, 0], ["V", "2a", 0.281, 0, 0.5876], ["As", "2a", 0.731, 0, 0.408], ["O", "2a", 0.1169, 0, 0.2874], ["O", "2a", 0.5083, 0, 0.4936], ["O", "2a", 0.8846, 0, 0.713], ["O", "4b", 0.2392, 0.3496, 0.2229], ["O", "4b", 0.2633, 0.1491, 0.777]], "relaxed_in": "r²SCAN", "starting_structure": "a calculated one from the Open Quantum Materials Database"}, "values": {"gap_slope_with_pressure_meV_per_GPa": 17.4, "gap_slope_with_log_volume_eV": -1.42, "least_direct_gap_slope_with_log_volume_eV": -1.57, "hydrostatic_bulk_modulus_GPa": 81.8}, "ground_state": {"method": "r²SCAN", "program": "dft", "energy_above_hull_meV_per_atom": 0, "band_gap_eV": 3.97, "magnetic_order": "none"}, "notes_on_the_results": {"notes": ["With 2% less and more volume (steps of 0.02 in ln V), and the shape and atoms relaxed, the pressure changes by +1.68 and −1.59 GPa, which is a bulk modulus of 81.8 GPa. Each 1% of volume changes a by 0.22%, b by 0.52% and c by 0.30%, and the angles too.", "The r²SCAN gap changes by +28 meV when squeezed and by −29 meV when stretched, so dE/d ln V is −1.42 eV and dE/dP is 17.4 meV per GPa.", "The least direct gap changes by +32 meV when squeezed and by −31 meV when stretched, so its dE/d ln V is −1.57 eV and its dE/dP is 19.2 meV per GPa."]}, "run_times": {"this_property": ["r²SCAN relaxation in a fixed cell, 9 runs (11 atoms, 256 k-points): from 16 s (2 steps) to 35 s (5 steps) on 16 vCPUs (AMD EPYC), summing to 3.6 min.", "r²SCAN single point with band energies, 3 runs (11 atoms, 60 k-points, bands at 68 k-points): 14 to 16 s each on 4 vCPUs (AMD EPYC), summing to 44 s.", "Together these used 60 vCPU-minutes."]}}